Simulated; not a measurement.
{"formula": "LaIr3Si7", "space_group": "R-3c", "property": "surface energy and band edges", "of": {"face": "(1 1 -2 3)", "terminations": ["La, with Si at 0.30 Å beneath it as cut", "Si, with Si at 0.11 Å and 2 Si at 0.37 Å beneath it as cut"]}, "method": {"name": "r²SCAN on a slab, with HSE06 for the band edges that are marked so", "program": "dft", "known_error": "In our tests on ten faces, ionisation energies were on average 0.4 eV off in HSE06 and 0.8 in r²SCAN, and up to 1.1 and 1.7 too low (MgO), and seven faces' affinities 0.3 and 0.4 eV off on average, and up to 0.9 and 1.2; the surface energy is untested."}, "notes": ["The band edges given are the crystal's own.", "Broken Si–Si bonds may be left dangling, and a face that rebonds can have a far lower energy and other band edges.", "The surface stress is rough: in our test on one face of a metal, it went from 0.8 to 1.9 N/m with the mesh and the thickness.", "The slab's two sides differ, so its energy and stress are their means, and any pair of numbers is in the order of the terminations.", "The slab is bare and stoichiometric. A learned potential (PET-OMat) chose its cut and starting positions, from which r²SCAN relaxed it, with its middle held. A reconstruction may have been missed.", "The values leave out spin–orbit coupling.", "The remaining notes are on the crystal's structure and ground state.", "In an intermetallic compound, boride, carbide or silicide of a transition metal, the gap in r²SCAN can be too wide as well as too narrow."], "caution": "Some of these results are doubtful; see the notes after them.", "values": {"mean_surface_energy_J_per_m2": 1.37, "ionisation_energy_eV": [3.09, 4.32], "electron_affinity_eV": [2.81, 4.04], "ionisation_energy_hse06_eV": [3.09, 4.39], "electron_affinity_hse06_eV": [2.58, 3.88], "work_function_eV": [3.24, 4.47], "mean_tensile_surface_stress_averaged_over_directions_N_per_m": 2.8, "outer_atoms_move_out_from_slab_middle_A": [{"La": 0.03}, {"Si": -0.44}]}, "structure": {"cell": {"a": 7.682, "c": 20.334}, "sites": [["La", "6b", 0, 0, 0], ["Ir", "18e", 0.3172, 0, 0.25], ["Si", "6a", 0, 0, 0.25], ["Si", "36f", 0.0111, 0.1991, 0.1382]], "relaxed_in": "r²SCAN", "starting_structure": "a calculated one from the Alexandria database", "slab": {"atoms": 132, "thickness_A": 20.0, "surface_cell": {"a": 8.1, "b": 13.3, "gamma": 74.1}}}, "ground_state": {"method": "r²SCAN", "program": "dft", "energy_above_hull_meV_per_atom": 25, "magnetic_order": "none"}, "notes_on_the_results": {"notes": ["Relaxing forms new Ir–Si bonds of 2.43 Å in place of severed ones.", "It moves Si atoms by up to 1.3 Å, so the values are of a face that has rearranged, and may no longer end as it was cut.", "The slab has no gap, because its faces have states of their own or charge passes between them. Moments or a larger reconstruction could open a gap and lower the energy.", "In the slab's middle the Fermi level lies 0.1 eV under the crystal's gap. In a thick crystal, charge would pass between the face and the inside and bend the bands, so the ionisation energy and the affinity may be too low by about as much.", "The band edges in HSE06 rest on its gap for the crystal, of 0.51 eV. In our tests on eight semiconductors of Ru or Ir, HSE06's gaps were 0.3 eV wider than measured on average, and r²SCAN's were the nearer in six.", "HSE06 was run on a mesh that is coarse for a slab with no gap, so its band edges are less sure.", "The cut breaks 13.5 La–Si (3.18 to 3.24 Å), 11.6 Ir–Si (2.44 to 2.55 Å) and 3.9 Si–Si (2.58 Å) bonds per nm², besides 4.8 La–Ir (3.12 Å) contacts, for the two new faces together.", "Another cut of this face gives 1.42 J/m², as the mean of its two sides."]}, "run_times": {"this_property": ["The learned potential PET-OMat, first guess at the structure, which DFT may not use (22 atoms): 8 s on 4 vCPUs (Intel Xeon).", "The learned potential PET-OMat, screening and relaxations of candidate slabs, 3 runs (at most 128 atoms): from 95 s (1 face) to 7.3 min (14 faces) on 16 vCPUs (AMD EPYC), summing to 11 min.", "r²SCAN single point, 30 runs: from 16 s (44 atoms, 9 k-points, cell with vacuum) to 12 min (132 atoms, 35 k-points, cell with vacuum) on 16 vCPUs, summing to 96 min.", "r²SCAN single point, 2 runs (22 atoms): 15 s (80 k-points) and 49 s (96 k-points) on 4 vCPUs (Intel Xeon).", "r²SCAN relaxation in a fixed cell, 17 runs (cell with vacuum): from 15 s (44 atoms, 9 k-points, 6 steps) to 8.9 min (132 atoms, 15 k-points, 8 steps) on 16 vCPUs, summing to 42 min.", "HSE06 single point with band energies (22 atoms, 4×4×4 k-mesh, bands at 2 k-points): 87 s on 16 vCPUs (Intel Xeon).", "r²SCAN single point with band energies (22 atoms, 4×4×4 k-mesh, bands at 1 k-point): 17 s on 4 vCPUs (Intel Xeon).", "HSE06 single point, 5 runs (cell with vacuum): from 2.5 min (44 atoms, 9 k-points) to 14 min (88 atoms, 6 k-points) on 16 vCPUs (Intel Xeon), summing to 38 min.", "Together these used 50 vCPU-hours.", "These runs were for 6 cuts of its faces together."]}}